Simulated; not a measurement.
{"subject": "Diffusion of one Cu adatom on Co(0001) with a quarter monolayer of S", "series": ["Adatoms on Co(0001) with a quarter monolayer of S, in which the adatom changes", "Cu adatoms on Co(0001), with a quarter monolayer of an adsorbate, in which the adsorbate changes"], "substrate": "The cell has Co₆₄S₄ and one adatom, in 10.06 × 10.06 Å at 60°, and is 23.6 Å high. It was cut from the hcp crystal (a = 2.516 Å in RPBE, and r²SCAN+rVV10's c/a of 1.626), with close-packed rows along x, and its lowest 32 atoms are held. The added element's arrangement is a chosen model, p(2×2) and begun in the hcp hollows, and wasn't compared with others, such as mixed, clustered or misfitted ones. In RPBE the slab's moments of over 0.3 μB are all parallel. The clean slab was relaxed in each semilocal method, also from one random shake, which found nothing lower by over 0.02 eV. No other reconstruction was tried, whatever the real face does.", "method": {"RPBE": "Plane-wave PAW in the DFT code, with a cutoff of 420 eV (the middle of a smooth one), 3 × 3 k-points centred on Γ, Gaussian smearing of 0.15 eV extrapolated to zero, and a dipole correction. Spin is collinear, with a free moment. Each site and saddle is converged to 0.03 eV/Å on DFT's own forces, and each saddle's DFT curvature along its path is negative or nearly zero, unless a doubt says otherwise. Forces had an SCF tolerance of 1e-6 eV an atom, which is looser than the default. Each energy had the default, and the program's search for lower electronic states. In a magnetic slab that search keeps the order of the slab's moments.", "r²SCAN+rVV10": "Converged in the same way at its own lattice constant (-2.1%), with a cutoff of 510 eV. Its points began at RPBE's, and it had no search of its own for other sites or paths.", "search": "The learned potential PET-OMat-S v1.0.0, corrected to this case's 16 RPBE points, proposed the structures. From 9 unlike places it found 3 sites and traced 8 paths between sites. Exchange with the surface's atoms isn't covered. Every energy here is DFT's, but which sites a saddle joins, and the stability of each point in other directions, rest on that corrected potential.", "left_out": "The energies have no zero-point or thermal part, and no spin–orbit coupling. The cell is neutral, and the surface has no defects but those named."}, "known_errors": ["No measurement on a strained, capped, alloyed or partly covered metal was compared. Against 87 measured barriers on flat faces, mostly of metals, r²SCAN+rVV10's median error is 26% (0.08 eV), more often too high than too low, which misses our mark of 20%. Between cases that share an adatom or a substrate and differ by over 0.1 eV, it has the right order in 169 of 186 pairs, with a mean error of 47% of the mean difference. The measurements have errors too, and those of different laboratories sometimes differ severalfold. On the 67 that all three have, the median errors are 25% in r²SCAN+rVV10, 26% in PBEsol and 19% in RPBE.", "Against 26 measured adsorption energies of metal atoms, nearly all on metals, r²SCAN+rVV10's median error is 26% (0.53 eV; always guessing the measured median gives 15%), and it binds too strongly in 21. That misses our mark of 10%.", "A harder search from other starts, begun on another potential, was made for 24 random cases of this sort. It changed none of 31 barriers by over 0.03 eV, and 2 more had a value in only one of the searches. Rearranged structures are only met by chance, and it met one over 0.1 eV below the usual search's lowest in 1 of those cases. In one its lowest site was 1.6 eV (20%) higher.", "In 15 random cases on flat metals, two more layers with a finer k-mesh and more vacuum changed barriers by a mean of 0.01 eV (2% of their mean size) and at most 0.03 eV, and adsorption energies by a mean of 0.04 eV (1% or less of their mean size) and at most 0.14 eV. In 1 case the larger cell gave no barrier. In one more the two cells' lowest sites were unlike structures, 2.8 eV apart.", "In 11 random cases on flat metals, a wider cell changed barriers by a mean of 0.01 eV (3% of their mean size) and at most 0.07 eV, and adsorption energies by a mean of 0.04 eV (1% of their mean size) and at most 0.11 eV. In one more the two cells' lowest sites were unlike structures, 1.1 eV apart."], "meanings": "An adsorption energy is from the clean slab and the free atom, and is negative where the atom binds. A barrier for hopping is the highest saddle on the lowest route that was found from the adatom's lowest site to a copy of it, less that site's energy. A structure counts as rearranged, and not as a site, if an atom of the slab has left its place, or if the adatom lies over 2 Å below where it would touch the slab from above (by covalent radii). The capping S isn't counted in that height, so a site may lie between the caps or under them. At a site the S may have moved to the next hollow, but not off the slab.", "energies_eV": {"barrier for hopping, in the easiest direction": {"RPBE": 0.514, "r²SCAN+rVV10": 0.648}, "adsorption energy": {"RPBE": -2.713, "r²SCAN+rVV10": -3.89}}, "rates_per_second": {"about": "At 25, 100, 250 and 400 °C, for crossing one copy of that saddle from the site that its barrier counts from, by transition-state theory with no tunnelling or recrossing. Every method takes RPBE's prefactors, which treat the adatom alone, on a held slab, as a quantum harmonic oscillator. The prefactors haven't been checked against measurements, and an error of 0.1 eV in a barrier changes a rate 49-fold at 25 °C and 5.6-fold at 400 °C.", "hopping, in the easiest direction": {"prefactor": "2.4e12, 2.4e12, 2.4e12, 2.4e12 (from vibrations of 2.3, 5.0 and 5.1 THz at the site, and 4.8 and 5.0 THz across the saddle)", "RPBE": "5.0e3, 2.8e5, 2.7e7, 3.4e8", "r²SCAN+rVV10": "2.7e1, 4.3e3, 1.4e6, 3.4e7"}}, "routes_in_RPBE": {"barrier for hopping, in the easiest direction": "Routes of this height span the whole plane. On the corrected potential one of them has 4 moves, of 2.7, 0.5, 1.4 and 0.5 Å, and advances by (5.0, 0.0) Å."}, "sites_and_saddles_in_RPBE": {"lowest site": {"place": "an hcp hollow (above an atom of the second layer)", "nearest_neighbours_A": "2 S at 2.33, 2 Co at 2.49, 1 Co at 2.61", "height_over_the_clean_slab's_outermost_atom_A": 0.38, "most_displaced_atom_of_the_slab": "S, by 0.24 Å", "adatom's_Bader_charge_e": 0.39, "adatom's_Hirshfeld_moment_muB_along_the_top_layer's": 0.07, "change_in_the_work_function_eV": -0.4, "atoms_around_the_adatom_A": "Cu 0.00 0.00 0.00; S -1.03 -2.08 -0.24; S 1.29 1.93 -0.24; Co 0.06 1.40 -2.05; Co -1.18 -0.75 -2.05; Co 1.37 -0.79 -2.07; Co -2.38 1.38 -1.99; Co 2.64 1.36 -1.96; Co 0.14 -2.97 -1.96; Co 0.10 -0.06 -4.02"}, "saddle of the hop": {"energy_over_the_lowest_site_eV": 0.514, "place": "0.5 Å from an fcc hollow (above no atom of the second layer)", "nearest_neighbours_A": "1 S at 2.23, 1 Co at 2.35, 2 Co at 2.65", "height_over_the_clean_slab's_outermost_atom_A": 0.37, "most_displaced_atom_of_the_slab": "S, by 0.23 Å", "adatom's_Bader_charge_e": 0.34, "adatom's_Hirshfeld_moment_muB_along_the_top_layer's": 0.01, "change_in_the_work_function_eV": -0.46, "adatom's_rough_share_of_the_motion_along_the_path": 0.93, "atoms_around_the_adatom_A": "Cu 0.00 0.00 0.00; S 0.00 2.21 -0.25; Co 0.00 -0.94 -2.16; Co 1.27 1.29 -1.94; Co -1.28 1.29 -1.94; Co 2.48 -0.83 -1.94; Co -2.49 -0.83 -1.94; S 2.53 -2.39 -0.34; S -2.53 -2.39 -0.34; Co -1.22 -3.09 -1.99; Co 1.22 -3.09 -1.99; Co 0.00 3.53 -2.02"}, "other site 1": {"energy_over_the_lowest_site_eV": 0.252, "nearest_neighbours_A": "2 S at 2.38, 2 Co at 2.44, 1 Co at 2.91", "height_over_the_clean_slab's_outermost_atom_A": 0.37, "most_displaced_atom_of_the_slab": "S, by 1.26 Å, with its neighbours 1 Co at 2.21, 1 Co at 2.30, 1 Co at 2.34, 1 Cu at 2.38 Å", "adatom's_Bader_charge_e": 0.39, "adatom's_Hirshfeld_moment_muB_along_the_top_layer's": 0.06, "change_in_the_work_function_eV": -0.4, "atoms_around_the_adatom_A": "Cu 0.00 0.00 0.00; S -1.67 1.68 -0.26; S 1.68 -1.68 -0.23; Co 0.67 -1.05 -2.10; Co -0.51 1.15 -2.09; Co -1.80 -1.03 -2.04; Co 1.93 1.16 -1.95; Co -3.09 1.12 -1.95; Co -0.56 -3.22 -2.04; Co 3.19 -1.03 -1.90; S 3.31 1.95 -0.36; Co 0.72 3.34 -2.04; Co -0.56 -0.30 -4.04"}}, "clean_surface": {"work_function_eV": {"RPBE": 5.25, "r²SCAN+rVV10": 5.56}, "largest_Hirshfeld_moment_of_an_atom_muB": {"RPBE": 1.84, "r²SCAN+rVV10": 1.92}}, "free_atom": {"moment_muB": {"RPBE": 1.0, "r²SCAN+rVV10": 1.0}}, "run_times": ["r²SCAN+rVV10 relaxation of a bulk metal in the DFT code (2 atoms): 14 s on 8 vCPUs (AMD EPYC).", "r²SCAN+rVV10 relaxation of a clean slab (68 atoms): 347 s on 16 vCPUs (AMD EPYC).", "RPBE relaxation of a bulk metal in the DFT code (2 atoms): 13 s on 8 vCPUs (AMD EPYC).", "RPBE relaxation of a clean slab, 2 runs (68 atoms): 38 to 259 s each on 16 vCPUs (AMD EPYC).", "search for sites and paths on the learned potential PET-OMat-S v1.0.0 (69 atoms): 437 s on 8 vCPUs (AMD EPYC).", "RPBE single points that steer the search in the DFT code, 5 runs (69 atoms): 107 to 216 s each on 16 vCPUs (AMD EPYC, Intel Xeon, Intel Xeon 6975P-C, Intel Xeon Platinum 8259CL).", "search for sites and paths on the learned potential PET-OMat-S v1.0.0, corrected to the DFT points so far, 2 runs (69 atoms): 308 to 338 s each on 8 vCPUs (AMD EPYC).", "RPBE points that settle a minimum, and its search for lower states, in the DFT code, 2 runs (69 atoms): 405 to 747 s each on 16 vCPUs (AMD EPYC 9755, Intel Xeon).", "RPBE points that settle a saddle, and its search for lower states, in the DFT code (69 atoms): 540 s on 16 vCPUs (AMD EPYC 9755).", "RPBE single point of a clean slab, with the search for lower states, in the DFT code (68 atoms): 495 s on 16 vCPUs (Intel Xeon).", "RPBE states of a free atom in the DFT code (1 atoms): 11 s on 8 vCPUs (AMD EPYC).", "RPBE single points for the adatom's vibrations in the DFT code, 2 runs (69 atoms): 220 to 687 s each on 16 vCPUs (AMD EPYC).", "r²SCAN+rVV10 single point of a clean slab, with the search for lower states, in the DFT code (68 atoms): 328 s on 16 vCPUs (AMD EPYC).", "r²SCAN+rVV10 states of a free atom in the DFT code (1 atoms): 30 s on 8 vCPUs (AMD EPYC).", "r²SCAN+rVV10 points that settle a minimum, and its search for lower states, in the DFT code, 2 runs (69 atoms): 900 to 904 s each on 16 vCPUs (Intel Xeon).", "r²SCAN+rVV10 points that settle a saddle, and its search for lower states, in the DFT code (69 atoms): 1,244 s on 16 vCPUs (AMD EPYC 9755)."]}